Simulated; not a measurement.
{"material": "amorphous Ta₀.₆Sc₀.₄O₂.₁ on monolayer MoS₂", "family": "amorphous insulators on monolayer channels", "design": {"channel": "MoS2", "host": "Ta", "guest": "Sc", "share": 0.4, "nitrogen": 0}, "what": "one periodic stack of amorphous Ta₀.₆Sc₀.₄O₂.₁ and monolayer MoS₂, with two interfaces", "formula": "Mo12Sc14Ta22H8O80S24", "method": "A stack is periodic, with one perfect trigonal prismatic sheet of 12 formula units between the two faces of a film of the insulator. The film was melted and quenched alone by the learned potential PET-MAD, with every mass set to 25 u, and four hydrogens on each face, which extra anions balance (two H₂O in an oxide). Restraints kept it within 21 Å, the anions apart, and each hydrogen on an anion near its face. That potential, with D3's dispersion, laid the sheet on the film and set the stack's height. Then r²SCAN+rVV10 relaxed its atoms for up to about eight steps at Γ, and r²SCAN at one other k-point lined up the sheet and the film's middle by the potentials at their atoms. The insulator's edges are medians over 6 cells of the glass alone, which PET-MAD quenched and r²SCAN relaxed. They are from PBE0 with 1/ε∞ of exact exchange, in one snapshot of PET-MAD's zero-point and 300 K vibrations. The sheet is cut from the 2H crystal, as r²SCAN+rVV10 relaxes that. Its edges are the free sheet's in HSE06, each moved as spin–orbit coupling moves r²SCAN's. The code is our DFT code, but for the crystal, the spin–orbit shifts and the glass's ε∞, which are VASP's.", "check_against_measurements": {"summary": "This method failed its check, against 20 barriers for holes by photoemission on MoS₂ and WS₂ of one or more layers. A change of insulator was 1.31 eV off (root mean square), where 0.5 was allowed and predicting no change gives 1.28. The values were 1.0 eV off, and the worst, one each of TiO₂ and ZnO, 2.5 eV. Three changes of channel on silica were 0.95 eV off, against 0.57. Six conduction edges by internal photoemission were from 0.4 eV too low to 1.4 eV too high. These figures are from before hydrogen was tethered to the anions in the melt. The channel's gap, which the barrier for electrons subtracts, is unchecked, as are the density, the permittivity and the bonds.", "properties": {}}, "caveats": ["The barriers rest on the dipoles of the film's faces, which the potential and the assumed amount of hydrogen set, and the standard errors leave that out. The potential feels no long-range field, and nothing keeps a film unpolarised. So a stack's barriers are for the film's middle, between faces whose own can differ by 2 eV. An insulator that is grown on a sheet may meet it quite differently, and its screening of the sheet's gap isn't included.", "A stack has a gap if r²SCAN gives it over 0.3 eV at its one k-point. The others are averaged in, and the mean is unsound if they are the majority.", "By our own rule, a cell is partly crystallised if its cations' strongest Bragg peak is over half a perfect crystal's. Glassy ones have 0.15 to 0.4 of it, and some lie between.", "The hybrid's gaps of these glasses can miss those of real films by about 2 eV either way. Silica's is 9.9 eV against a measured 8.9 (Afanas'ev and Stesmans, 2000).", "The quick quench leaves defects in some films, such as molecules of water, or silicon with under four anions."], "this_stack": {"electron_barrier_ev": 1.616, "hole_barrier_ev": 2.181, "r2scan_gap_at_one_k_point_ev": 2.118}, "mean_of_all_stacks": {"electron_barrier_ev": 1.823, "hole_barrier_ev": 1.975, "percent_with_a_gap": 100.0}, "partly_crystallised": false, "strongest_bragg_peak_of_the_cations": 0.271, "closest_pair_across_without_hydrogen": {"atoms": "S–O", "angstrom": 3.0}, "hydrogens_on_no_anion": 0, "oxygens_with_two_or_more_hydrogens": 2, "quench_ps": 14.4, "structure_from_learned_potential": {"lattice_angstrom": [[11.0, 0.0, 0.0], [-5.5, 9.526, 0.0], [0.0, 0.0, 24.793]], "sites_fractional": [["Mo", 0.1819, 0.6612, 0.0646], ["S", 0.8497, 0.3292, 0.0033], ["S", 0.8522, 0.3309, 0.1286], ["Mo", 0.3489, 0.9959, 0.0656], ["S", 0.0155, 0.664, 0.0031], ["S", 0.0177, 0.662, 0.1286], ["Mo", 0.1836, 0.1632, 0.0665], ["S", 0.8521, 0.8307, 0.005], ["S", 0.8503, 0.8288, 0.13], ["Mo", 0.3494, 0.4959, 0.0654], ["S", 0.017, 0.1617, 0.0039], ["S", 0.0188, 0.1661, 0.1295], ["Mo", 0.5166, 0.829, 0.0658], ["S", 0.1834, 0.4952, 0.0022], ["S", 0.1832, 0.4967, 0.1277], ["Mo", 0.5158, 0.3297, 0.0663], ["S", 0.1818, 0.9961, 0.0038], ["S", 0.1841, 0.9969, 0.1293], ["Mo", 0.6833, 0.6633, 0.0665], ["S", 0.3494, 0.3285, 0.0032], ["S", 0.3496, 0.3308, 0.1288], ["Mo", 0.8521, 0.9969, 0.0678], ["S", 0.5174, 0.6633, 0.0032], ["S", 0.515, 0.6624, 0.1287], ["Mo", 0.6842, 0.1634, 0.0669], ["S", 0.3508, 0.8304, 0.0025], ["S", 0.3467, 0.8265, 0.1266], ["Mo", 0.8503, 0.4965, 0.0659], ["S", 0.5175, 0.1633, 0.004], ["S", 0.5159, 0.1629, 0.129], ["Mo", 0.0174, 0.8297, 0.067], ["S", 0.6828, 0.4967, 0.0035], ["S", 0.6835, 0.4967, 0.1287], ["Mo", 0.0177, 0.3299, 0.0655], ["S", 0.6874, 0.9974, 0.0055], ["S", 0.6824, 0.9959, 0.1297], ["O", 0.7325, 0.3075, 0.5025], ["O", 0.077, 0.9224, 0.3343], ["O", 0.452, 0.1216, 0.7994], ["O", 0.0044, 0.8453, 0.6536], ["O", 0.0413, 0.7626, 0.5405], ["Sc", 0.0753, 0.301, 0.8345], ["Sc", 0.9221, 0.921, 0.7208], ["O", 0.646, 0.2202, 0.876], ["Ta", 0.4172, 0.1618, 0.7246], ["Sc", 0.387, 0.2602, 0.5891], ["O", 0.5885, 0.968, 0.899], ["O", 0.7562, 0.5457, 0.3201], ["Ta", 0.1559, 0.6322, 0.3111], ["O", 0.7646, 0.6802, 0.5698], ["Ta", 0.917, 0.3418, 0.4803], ["O", 0.7191, 0.7967, 0.679], ["O", 0.2712, 0.833, 0.3321], ["Ta", 0.9482, 0.2267, 0.7061], ["O", 0.3623, 0.2741, 0.7692], ["O", 0.3431, 0.2288, 0.6677], ["O", 0.0086, 0.6153, 0.6612], ["O", 0.833, 0.3631, 0.4114], ["O", 0.6922, 0.172, 0.3483], ["O", 0.6049, 0.9911, 0.8], ["Ta", 0.2793, 0.6327, 0.7962], ["O", 0.125, 0.3697, 0.6693], ["Ta", 0.3555, 0.2123, 0.8478], ["O", 0.4339, 0.9106, 0.2378], ["O", 0.9242, 0.0695, 0.6138], ["Ta", 0.3578, 0.5871, 0.4151], ["O", 0.5959, 0.2367, 0.6993], ["Ta", 0.2142, 0.9318, 0.3854], ["O", 0.4962, 0.1691, 0.2778], ["Ta", 0.606, 0.6263, 0.6327], ["O", 0.1887, 0.6798, 0.7436], ["O", 0.5066, 0.8739, 0.6725], ["O", 0.3146, 0.4077, 0.4628], ["O", 0.4977, 0.4827, 0.5678], ["Sc", 0.056, 0.4773, 0.6201], ["O", 0.4516, 0.5224, 0.6758], ["O", 0.8698, 0.4997, 0.5787], ["O", 0.8936, 0.1398, 0.868], ["Ta", 0.8925, 0.2777, 0.3546], ["O", 0.7782, 0.0501, 0.7009], ["O", 0.5651, 0.7598, 0.5942], ["Sc", 0.7351, 0.3744, 0.6464], ["O", 0.8213, 0.8102, 0.2906], ["O", 0.2211, 0.2824, 0.5704], ["O", 0.863, 0.1636, 0.514], ["O", 0.4982, 0.359, 0.8776], ["O", 0.2454, 0.8217, 0.6347], ["Sc", 0.6139, 0.8705, 0.7388], ["O", 0.8236, 0.9376, 0.3971], ["O", 0.733, 0.8262, 0.8943], ["O", 0.0567, 0.1347, 0.7234], ["O", 0.0657, 0.3828, 0.544], ["O", 0.9464, 0.2933, 0.7726], ["O", 0.2676, 0.6347, 0.2604], ["O", 0.7297, 0.5554, 0.6566], ["O", 0.7884, 0.9065, 0.7871], ["Ta", 0.3879, 0.7942, 0.612], ["O", 0.5153, 0.3238, 0.4697], ["Ta", 0.6004, 0.3607, 0.2896], ["O", 0.4788, 0.775, 0.4047], ["O", 0.4408, 0.8994, 0.5478], ["O", 0.231, 0.8187, 0.444], ["O", 0.0191, 0.8254, 0.7538], ["Sc", 0.4936, 0.0063, 0.3159], ["Ta", 0.739, 0.9728, 0.8515], ["O", 0.6123, 0.9094, 0.3096], ["Sc", 0.279, 0.3563, 0.711], ["O", 0.2352, 0.1475, 0.4022], ["O", 0.0121, 0.6836, 0.3794], ["Ta", 0.3964, 0.3257, 0.4154], ["O", 0.8156, 0.6024, 0.469], ["O", 0.8817, 0.3196, 0.6553], ["Ta", 0.5616, 0.129, 0.5437], ["O", 0.9881, 0.4324, 0.3112], ["Sc", 0.314, 0.4879, 0.5424], ["O", 0.415, 0.0542, 0.3856], ["Sc", 0.6834, 0.4763, 0.5273], ["Sc", 0.6167, 0.2296, 0.4192], ["Sc", 0.4185, 0.8556, 0.4668], ["O", 0.3795, 0.0971, 0.5536], ["Ta", 0.9248, 0.7186, 0.3183], ["Ta", 0.9253, 0.6906, 0.602], ["Sc", 0.0198, 0.0537, 0.4276], ["O", 0.2304, 0.4433, 0.7772], ["O", 0.1929, 0.2225, 0.8592], ["O", 0.54, 0.3271, 0.3667], ["O", 0.5643, 0.065, 0.4705], ["O", 0.0414, 0.0687, 0.5048], ["O", 0.9129, 0.136, 0.3138], ["O", 0.0551, 0.8921, 0.4384], ["O", 0.6548, 0.0952, 0.5982], ["O", 0.4941, 0.4265, 0.2539], ["O", 0.745, 0.3744, 0.2427], ["O", 0.9864, 0.2592, 0.4193], ["O", 0.4617, 0.7024, 0.7776], ["O", 0.3465, 0.6432, 0.4887], ["O", 0.5971, 0.309, 0.584], ["O", 0.4338, 0.4908, 0.3741], ["O", 0.2924, 0.9709, 0.7161], ["O", 0.3291, 0.8038, 0.8412], ["Sc", 0.7113, 0.9589, 0.6264], ["Ta", 0.4641, 0.9927, 0.8541], ["Ta", 0.0207, 0.1776, 0.5551], ["O", 0.0251, 0.678, 0.2692], ["O", 0.034, 0.5421, 0.4769], ["Ta", 0.1246, 0.7928, 0.7033], ["O", 0.2045, 0.5598, 0.3758], ["O", 0.35, 0.0564, 0.8899], ["O", 0.2726, 0.5975, 0.6013], ["O", 0.1637, 0.5137, 0.8622], ["Ta", 0.7866, 0.9416, 0.3251], ["Ta", 0.0081, 0.7012, 0.4656], ["H", 0.8384, 0.4547, 0.2441], ["H", 0.3781, 0.937, 0.216], ["H", 0.3828, 0.8067, 0.2394], ["H", 0.4982, 0.5146, 0.2609], ["H", 0.6951, 0.2229, 0.9086], ["H", 0.16, 0.5543, 0.8962], ["H", 0.7298, 0.7425, 0.881], ["H", 0.6161, 0.2908, 0.8798]]}, "structure_after_r2scan": {"lattice_angstrom": [[11.0, 0.0, 0.0], [-5.5, 9.526, 0.0], [0.0, 0.0, 24.793]], "sites_fractional": [["Mo", 0.2148, 0.6094, 0.0659], ["S", 0.8799, 0.2758, 0.0035], ["S", 0.8826, 0.2777, 0.1298], ["Mo", 0.3818, 0.9433, 0.0667], ["S", 0.0479, 0.6099, 0.0031], ["S", 0.0486, 0.609, 0.1295], ["Mo", 0.215, 0.1102, 0.0666], ["S", 0.8828, 0.7778, 0.0037], ["S", 0.8813, 0.7755, 0.1299], ["Mo", 0.3815, 0.4432, 0.0659], ["S", 0.0478, 0.109, 0.0035], ["S", 0.0487, 0.1109, 0.1298], ["Mo", 0.5487, 0.7771, 0.0663], ["S", 0.2143, 0.4423, 0.0029], ["S", 0.215, 0.4432, 0.129], ["Mo", 0.5479, 0.2774, 0.0665], ["S", 0.2144, 0.9427, 0.004], ["S", 0.2148, 0.9435, 0.1297], ["Mo", 0.7152, 0.6107, 0.066], ["S", 0.381, 0.2759, 0.0033], ["S", 0.3813, 0.2772, 0.1294], ["Mo", 0.882, 0.9433, 0.0672], ["S", 0.5485, 0.6107, 0.0029], ["S", 0.5482, 0.6102, 0.1289], ["Mo", 0.7151, 0.1102, 0.0674], ["S", 0.3821, 0.7775, 0.003], ["S", 0.381, 0.7749, 0.1287], ["Mo", 0.8814, 0.4434, 0.0664], ["S", 0.5487, 0.1104, 0.0045], ["S", 0.5485, 0.1116, 0.1297], ["Mo", 0.0481, 0.776, 0.0669], ["S", 0.7149, 0.4436, 0.0032], ["S", 0.7149, 0.4447, 0.1288], ["Mo", 0.048, 0.2763, 0.0662], ["S", 0.7167, 0.945, 0.0048], ["S", 0.7147, 0.9427, 0.1303], ["O", 0.7096, 0.3309, 0.5004], ["O", 0.0463, 0.943, 0.3417], ["O", 0.445, 0.1275, 0.8002], ["O", 0.9976, 0.849, 0.6536], ["O", 0.0181, 0.7669, 0.5424], ["Sc", 0.0837, 0.32, 0.8383], ["Sc", 0.9171, 0.9269, 0.7206], ["O", 0.6547, 0.2363, 0.8757], ["Ta", 0.4146, 0.1776, 0.726], ["Sc", 0.3727, 0.2752, 0.5896], ["O", 0.5988, 0.9815, 0.901], ["O", 0.737, 0.563, 0.3211], ["Ta", 0.1308, 0.6476, 0.3118], ["O", 0.7499, 0.6801, 0.5696], ["Ta", 0.8982, 0.3624, 0.4806], ["O", 0.7157, 0.8097, 0.6786], ["O", 0.2477, 0.8518, 0.3315], ["Ta", 0.9513, 0.2385, 0.7086], ["O", 0.3632, 0.2903, 0.7712], ["O", 0.3411, 0.2467, 0.6691], ["O", 0.0112, 0.6275, 0.6637], ["O", 0.8119, 0.3815, 0.4112], ["O", 0.6688, 0.1882, 0.3479], ["O", 0.6122, 0.0085, 0.8024], ["Ta", 0.2813, 0.6513, 0.7982], ["O", 0.1269, 0.3812, 0.6717], ["Ta", 0.3641, 0.2293, 0.8498], ["O", 0.3986, 0.9232, 0.2363], ["O", 0.9116, 0.079, 0.6084], ["Ta", 0.343, 0.6121, 0.414], ["O", 0.5947, 0.255, 0.7029], ["Ta", 0.1969, 0.9454, 0.3875], ["O", 0.4731, 0.1838, 0.2772], ["Ta", 0.6065, 0.646, 0.6318], ["O", 0.1928, 0.7002, 0.7455], ["O", 0.503, 0.8893, 0.6719], ["O", 0.2903, 0.4262, 0.459], ["O", 0.4786, 0.4964, 0.5658], ["Sc", 0.052, 0.4879, 0.6217], ["O", 0.453, 0.5395, 0.6754], ["O", 0.8781, 0.5015, 0.582], ["O", 0.9025, 0.1513, 0.8692], ["Ta", 0.8685, 0.2931, 0.3551], ["O", 0.7752, 0.0662, 0.6994], ["O", 0.5656, 0.7784, 0.5941], ["Sc", 0.7232, 0.3633, 0.6429], ["O", 0.8061, 0.8287, 0.2842], ["O", 0.2041, 0.2851, 0.5652], ["O", 0.8362, 0.1909, 0.5204], ["O", 0.5127, 0.3766, 0.8762], ["O", 0.2427, 0.8339, 0.6328], ["Sc", 0.6146, 0.8897, 0.7395], ["O", 0.7909, 0.9267, 0.3916], ["O", 0.7561, 0.8446, 0.8936], ["O", 0.05, 0.1373, 0.7224], ["O", 0.0596, 0.3979, 0.5409], ["O", 0.9513, 0.3021, 0.7757], ["O", 0.2429, 0.6509, 0.2612], ["O", 0.7293, 0.5632, 0.6543], ["O", 0.7866, 0.9186, 0.7855], ["Ta", 0.3851, 0.8059, 0.6117], ["O", 0.4921, 0.3452, 0.4674], ["Ta", 0.5852, 0.3741, 0.2891], ["O", 0.4602, 0.8017, 0.403], ["O", 0.454, 0.9262, 0.5506], ["O", 0.2175, 0.837, 0.4457], ["O", 0.0196, 0.8383, 0.7544], ["Sc", 0.4695, 0.0198, 0.3143], ["Ta", 0.7472, 0.9859, 0.8527], ["O", 0.5911, 0.9264, 0.3045], ["Sc", 0.2865, 0.3803, 0.7131], ["O", 0.2175, 0.1654, 0.4], ["O", 0.9983, 0.7055, 0.3793], ["Ta", 0.375, 0.3461, 0.4124], ["O", 0.7977, 0.6208, 0.4677], ["O", 0.8832, 0.3326, 0.6594], ["Ta", 0.5561, 0.1523, 0.5445], ["O", 0.9706, 0.4482, 0.3119], ["Sc", 0.2946, 0.4966, 0.5392], ["O", 0.3968, 0.0686, 0.3864], ["Sc", 0.6524, 0.4931, 0.5231], ["Sc", 0.5954, 0.2479, 0.4191], ["Sc", 0.4083, 0.8776, 0.4684], ["O", 0.3726, 0.1142, 0.5526], ["Ta", 0.9021, 0.7374, 0.3193], ["Ta", 0.9089, 0.6834, 0.6069], ["Sc", 0.9961, 0.0542, 0.4157], ["O", 0.2332, 0.4605, 0.7801], ["O", 0.2047, 0.2444, 0.8628], ["O", 0.5177, 0.3426, 0.3649], ["O", 0.552, 0.0861, 0.4703], ["O", 0.0027, 0.0868, 0.4929], ["O", 0.8953, 0.1481, 0.3193], ["O", 0.0422, 0.9091, 0.4424], ["O", 0.6519, 0.1396, 0.6049], ["O", 0.4914, 0.445, 0.2482], ["O", 0.7358, 0.3787, 0.2491], ["O", 0.9581, 0.2745, 0.4208], ["O", 0.4617, 0.7195, 0.7772], ["O", 0.3419, 0.667, 0.4889], ["O", 0.5848, 0.3328, 0.5818], ["O", 0.4196, 0.5169, 0.3731], ["O", 0.2918, 0.9872, 0.7132], ["O", 0.3361, 0.8209, 0.8446], ["Sc", 0.7039, 0.9852, 0.6255], ["Ta", 0.4732, 0.0096, 0.8571], ["Ta", 0.0036, 0.1904, 0.5496], ["O", 0.0038, 0.699, 0.2702], ["O", 0.0198, 0.5605, 0.4765], ["Ta", 0.1249, 0.8075, 0.7035], ["O", 0.1858, 0.5835, 0.3771], ["O", 0.3638, 0.0775, 0.8934], ["O", 0.268, 0.6085, 0.6008], ["O", 0.1641, 0.5325, 0.8642], ["Ta", 0.763, 0.9522, 0.3208], ["Ta", 0.9901, 0.718, 0.468], ["H", 0.8297, 0.4585, 0.2489], ["H", 0.3347, 0.9434, 0.2168], ["H", 0.3549, 0.8197, 0.2376], ["H", 0.5206, 0.5422, 0.2417], ["H", 0.7084, 0.2386, 0.9068], ["H", 0.1539, 0.5772, 0.896], ["H", 0.72, 0.7471, 0.885], ["H", 0.6248, 0.3072, 0.8805]]}, "definitions": "The barrier for holes is the channel's valence edge less the insulator's, and that for electrons is the insulator's conduction edge less the channel's. By our own rule, the glass's valence edge passes over one filled level for every 20 anions, which in oxides usually puts it 0.2 to 0.7 eV under the highest, and with nitrogen can put it further. Its conduction edge passes over up to as many empty levels that are spread over fewer than ten atoms.", "run_times": ["r²SCAN and HSE06 on the channel in our DFT code, 2 runs (3 to 12 atoms): 8 to 30 s each on 16 vCPUs (AMD EPYC, Intel Xeon).", "melt, quench and vibrations of the glass with PET-MAD, 6 runs (99 atoms): 2,067 to 2,148 s each on 4 vCPUs (AMD EPYC).", "r²SCAN relaxation of the glass in our DFT code, 6 runs (99 atoms): 135 to 538 s each on 16 vCPUs (AMD EPYC, Intel Xeon).", "levels of the glass in our DFT code, once with HSE06 and twice with dielectric-dependent PBE0, 6 runs (99 atoms): 218 to 419 s each on 16 vCPUs (AMD EPYC).", "melt and quench of the film with PET-MAD, 16 runs (124 atoms): 1,950 to 2,430 s each on 4 vCPUs (AMD EPYC).", "relaxation of the sheet on the film with PET-MAD and D3, 16 runs (160 atoms): 234 to 647 s each on 4 vCPUs (AMD EPYC, Intel Xeon).", "r²SCAN+rVV10 relaxation of the stack in our DFT code, 16 runs (160 atoms): 65 to 120 s each on 16 vCPUs (AMD EPYC, Intel Xeon)."]}